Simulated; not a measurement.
{"formula": "LiAcOI2", "space_group": "P4/nmm", "property": "Bader charges", "method": {"name": "r²SCAN+rVV10, with Bader's analysis of the density", "program": "our DFT code", "known_error": "In our tests on over 100 crystals, our DFT code's and VASP's mean charges of an element differed by 0.01 e in the median, and by about 0.3 e at most, in perchlorates, where our DFT code's match a calculation with all the electrons."}, "notes": ["Sites are numbered by element in the order of the structure's list, and are given only where an element's atoms differ by 0.05 e or more.", "A Bader charge is not an oxidation state: in a salt it's usually smaller, and in an alloy it also counts how the atoms share the space.", "Our own script averages the atoms' charges, and gives any maximum of the density on a bond between two like atoms of a non-metal or metalloid to those atoms.", "The values leave out spin–orbit coupling.", "The remaining notes are on the crystal's structure and ground state.", "The gap in r²SCAN+rVV10 is typically 20 to 30% too narrow, by our tests.", "With spin–orbit coupling a gap in r²SCAN+rVV10 is usually too narrow, so it needn't be nearer the real one than the gap without."], "caution": "The crystal's structure or ground state is in some doubt; see the notes after the results.", "structure": {"origin_choice": 2, "cell": {"a": 4.279, "c": 15.14}, "sites": [["Li", "2c", 0.25, 0.25, 0.4153], ["Ac", "2c", 0.25, 0.25, 0.9173], ["O", "2a", 0.75, 0.25, 0], ["I", "2c", 0.25, 0.25, 0.205], ["I", "2c", 0.25, 0.25, 0.6023]], "relaxed_in": "r²SCAN+rVV10", "starting_structure": "a calculated one from the Alexandria database"}, "values": {"mean_charges_e": {"Li": 0.91, "Ac": 2.19, "O": -1.45, "I": -0.82}, "charges_of_unlike_sites_e": {"I1": -0.75, "I2": -0.9}, "mean_basin_volumes_Å3": {"Li": 4.3, "Ac": 23.3, "O": 14.3, "I": 48.3}}, "ground_state": {"method": "r²SCAN+rVV10", "program": "our DFT code", "energy_above_hull_meV_per_atom": 10, "magnetic_order": "none"}, "notes_on_the_results": {"notes": ["The remaining notes are on the crystal's structure and ground state.", "The crystal's strongest bonds, judged by their lengths, formed layers before its relaxation, and now form a three-dimensional network."]}, "run_times": {"this_property": ["Our DFT code, r²SCAN+rVV10 single point with Bader charges (10 atoms, 144 k-points): 59 s on 4 vCPUs (Intel Xeon)."]}}